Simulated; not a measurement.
{"formula": "Li2Be2S3", "space_group": "C2/c", "property": "spin–orbit splittings at the band edges", "method": {"name": "r²SCAN with spin–orbit coupling", "program": "dft", "known_error": "In our tests on 11 semiconductors with no atom heavier than tellurium, r²SCAN's split-off energies were typically 5% under the measured ones (in Carrier and Wei, arXiv:cond-mat/0403409), while its gaps are usually too narrow, and its spin splittings have had only one test against measurement (Sakano et al., arXiv:1205.3005)."}, "notes": ["The bands, and so the gap, were made self-consistent with spin–orbit coupling, with no atom moved.", "The crystal has an inversion, which with time reversal keeps every level twofold, so no band's spins are split.", "Coordinates of k are in the reciprocal axes of the conventional cell.", "The remaining notes are on the crystal's structure and ground state.", "The gap in r²SCAN is typically 20 to 30% too narrow, by our tests."], "structure": {"cell": {"a": 13.329, "b": 11.431, "c": 6.094, "beta": 116.98}, "sites": [["Li", "4e", 0, 0.0707, 0.25], ["Li", "4e", 0, 0.779, 0.25], ["Li", "8f", 0.0984, 0.4166, 0.6527], ["Be", "8f", 0.1862, 0.2363, 0.266], ["Be", "8f", 0.2112, 0.079, 0.7926], ["S", "8f", 0.1164, 0.3853, 0.0589], ["S", "8f", 0.1375, 0.222, 0.5512], ["S", "8f", 0.1506, 0.076, 0.0657]], "relaxed_in": "r²SCAN", "starting_structure": "a calculated one from the Alexandria database"}, "values": {"r²SCAN_gap_without_the_coupling_eV": 4.26, "r²SCAN_gap_with_the_coupling_eV": 4.25, "valence_top_at": "Γ", "conduction_bottom_at": "zone-boundary point k = (0.5, 0.5, −0.5)", "valence_spin_splitting_meV": 0, "valence_spin_splitting_coefficient_α_eV_Å": 0, "conduction_spin_splitting_meV": 0, "conduction_spin_splitting_coefficient_α_eV_Å": 0}, "ground_state": {"method": "r²SCAN", "program": "dft", "energy_above_hull_meV_per_atom": 52, "magnetic_order": "none"}, "notes_on_the_results": {"notes": ["Without the coupling, neither edge is a threefold level that lies clear of the other bands, so no split-off energy is given."]}, "run_times": {"this_property": ["r²SCAN+SOC single point with band energies (28 atoms, 24 k-points, with a search for the band edges over many further k-points): 25 s on 16 vCPUs (Intel Xeon)."]}}